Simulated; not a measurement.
{"formula": "Cs2CaMgAs2", "space_group": "Ibam", "property": "effective masses", "method": {"name": "r²SCAN+rVV10 without spin–orbit coupling or phonons, as the bare bands' conductivity masses, averaged over each edge's carriers at 300 K", "program": "The DFT code and BoltzTraP2 26.3.1", "known_error": "In our tests against HSE06 with spin–orbit coupling, r²SCAN's mean masses were 8% off for the electrons of 12 semiconductors and 13% off for the holes of nine, which were mostly too light."}, "notes": ["A carrier's mass is the harmonic mean over directions.", "The distance to the next band is the least at one k-point, among the states within 0.1 eV of the edge.", "Coordinates of k are in the reciprocal axes of the conventional cell.", "The remaining notes are on the crystal's structure and ground state.", "The gap in r²SCAN+rVV10 is typically 20 to 30% too narrow, by our tests."], "values": {"electron_mass_mₑ": 0.55, "electron_masses_by_direction_mₑ": {"along a": 0.42, "along c": 0.45, "along b": 1.1}, "electron_density_of_states_mass_mₑ": 0.59, "effective_density_of_conduction_states_at_300_K_per_cm3": 1.1e+19, "conduction_bottom_at": "Γ", "distance_to_the_next_conduction_band_eV": 0.25, "hole_mass_mₑ": 1.9, "hole_masses_by_direction_mₑ": {"along a": 0.87, "along c": 3.2, "along b": 13}, "hole_density_of_states_mass_mₑ": 5.4, "effective_density_of_valence_states_at_300_K_per_cm3": 3.2e+20, "valence_top_at": "near k = (0.48, 0, 0.19)", "distance_to_the_next_valence_band_eV": 0.07}, "structure": {"cell": {"a": 6.944, "b": 16.52, "c": 6.935}, "sites": [["Cs", "8j", 0.2393, 0.3165, 0], ["Ca", "4a", 0, 0, 0.25], ["Mg", "4b", 0.5, 0, 0.25], ["As", "8j", 0.2305, 0.5862, 0]], "relaxed_in": "r²SCAN+rVV10", "starting_structure": "a calculated one from the Alexandria database"}, "ground_state": {"method": "r²SCAN+rVV10", "program": "dft", "energy_above_hull_meV_per_atom": 11, "magnetic_order": "none"}, "run_times": {"this_property": ["r²SCAN+rVV10 single point with band energies, 6 runs (12 atoms, 32 k-points): from 10 s (bands at 32 k-points) to 34 s (bands at 210 k-points) on 16 vCPUs, summing to 2.2 min.", "r²SCAN+rVV10 single point with band energies (12 atoms, 32 k-points, bands at 1 k-point): 17 s on 4 vCPUs (Intel Xeon).", "BoltzTraP2, band interpolation and Boltzmann transport (12 atoms, 6 bands, 559 irreducible k-points): 13 s on 4 vCPUs (AMD EPYC).", "Together these used 37 vCPU-minutes."]}}